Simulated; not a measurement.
{"formula": "La4MnOSe6", "space_group": "P6_3mc", "property": "Bader charges", "method": {"name": "r²SCAN, with Bader's analysis of the density", "program": "our DFT code", "known_error": "In our tests on over 100 crystals, our DFT code's and VASP's mean charges of an element differed by 0.01 e in the median, and by about 0.3 e at most, in perchlorates, where our DFT code's match a calculation with all the electrons."}, "notes": ["A Bader charge is not an oxidation state: in a salt it's usually smaller, and in an alloy it also counts how the atoms share the space.", "Our own script averages the atoms' charges, and gives any maximum of the density on a bond between two like atoms of a non-metal or metalloid to those atoms.", "The remaining notes are on the crystal's structure and ground state.", "r²SCAN can choose the wrong magnetic order, or give one to a crystal that really has none."], "caution": "The crystal's structure or ground state is in some doubt; see the notes after the results.", "values": {"mean_charges_e": {"La": 1.91, "Mn": 1.12, "O": -1.38, "Se": -1.23}, "mean_basin_volumes_Å3": {"La": 21.0, "Mn": 13.0, "O": 13.8, "Se": 31.0}}, "structure": {"cell": {"a": 9.814, "c": 7.114}, "sites": [["La", "2b", "1/3", "2/3", 0], ["La", "6c", 0.1999, 0.8001, 0.4524], ["Mn", "2a", 0, 0, 0.2789], ["O", "2b", "1/3", "2/3", 0.3362], ["Se", "6c", 0.1247, 0.8753, 0.0552], ["Se", "6c", 0.47, 0.53, 0.7373]], "relaxed_in": "r²SCAN", "starting_structure": "a measured one from the Crystallography Open Database"}, "ground_state": {"method": "r²SCAN", "program": "our DFT code", "energy_above_hull_meV_per_atom": 5, "magnetic_order": "antiferromagnetic"}, "notes_on_the_results": {"notes": ["The remaining notes are on the crystal's structure and ground state.", "Without a U, the gap in r²SCAN of a compound with moments on an open d shell can be several times too narrow."]}, "run_times": {"this_property": ["Our DFT code, r²SCAN single point with Bader charges (24 atoms, 96 k-points, spin-polarised): 1.7 min on 16 vCPUs (AMD EPYC)."]}}